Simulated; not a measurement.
{"formula": "Sc2PtAu6", "space_group": "C2/m", "property": "plasma frequency and Fermi velocity", "method": {"name": "r²SCAN", "program": "The DFT code and BoltzTraP2 26.3.1", "known_error": "In our tests on 28 metals, its plasma frequencies missed the measured ones by 13% in the median and were mostly too high, most of all in the magnets Fe and FeSn, at 1.7 and 2.6 times the measured."}, "notes": ["BoltzTraP2 interpolated the bands from 1014 irreducible k-points. The sums over the Fermi surface are at 300 K, without spin–orbit coupling. The plasma frequency is Drude's, unscreened. All electrons are taken to have one mean free path λ, which isn't calculated. Correlations that make electrons heavier are left out."], "structure": {"cell": {"a": 12.99, "b": 3.893, "c": 6.772, "beta": 111.87}, "sites": [["Sc", "4i", 0.4415, 0, 0.6855], ["Pt", "2a", 0, 0, 0], ["Au", "4i", 0.1035, 0, 0.6638], ["Au", "4i", 0.2252, 0, 0.3348], ["Au", "4i", 0.3363, 0, 0.9975]], "relaxed_in": "r²SCAN", "starting_structure": "a calculated one from the Alexandria database"}, "values": {"plasma_frequency_eV": 4.3, "rms_fermi_velocity_1e5_m_per_s": 5.92, "resistivity_times_mean_free_path_1e-16_ohm_m2": 16.9, "lowest_plasma_frequency_eV": 3.97, "highest_plasma_frequency_eV": 4.72, "resistivity_times_mean_free_path_along_best_axis_1e-16_ohm_m2": 14.6, "resistivity_times_mean_free_path_along_worst_axis_1e-16_ohm_m2": 19.2}, "ground_state": {"method": "r²SCAN", "program": "dft", "energy_above_hull_meV_per_atom": 76, "magnetic_order": "none"}, "notes_on_the_results": {"notes": ["The plasma frequency is 4.72 eV at 2° from [10−1], 4.17 along b and 3.97 at 20° from the normal to the ab plane, with a root mean square of 4.30. On their own k-mesh, these sums have 0.36 states per eV and atom at the Fermi level.", "The resistivity times λ is 14.6 × 10⁻¹⁶ Ω m² at 12° from a, 17.6 along b and 19.2 at 12° from the normal to the ab plane, with a harmonic mean of 16.9."]}, "run_times": {"this_property": ["r²SCAN single point with band energies, 5 runs (9 atoms, 300 k-points): from 8 s (bands at 137 k-points) to 40 s (bands at 320 k-points) on 16 vCPUs, summing to 2.2 min.", "BoltzTraP2, band interpolation and Boltzmann transport, 3 runs (9 atoms, 5 bands): from 7 s (396 irreducible k-points) to 9 s (1,014 irreducible k-points) on 4 vCPUs (Intel Xeon), summing to 24 s.", "Together these used 37 vCPU-minutes."]}}